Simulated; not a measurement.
{"formula": "Cs2TeI6", "space_group": "Fm-3m", "property": "point defect", "of": {"defect": "I vacancy"}, "method": {"name": "DD-RSH-CAM supercell at one k-point, with the atoms held where r²SCAN+rVV10 left them after a search in PBEsol, and corrected for its size", "program": "VASP 6.6.1, with our DFT code for the band gap and the permittivities, and pydefect 0.10.1 for the correction", "known_error": "Seven anion vacancies' levels were 0.2 eV from measured ones on average."}, "notes": ["Charges from +1 to −1 were calculated, in a supercell of 54 atoms whose images lie 14.3 Å apart. There, at one mean-value k-point, away from Γ, VASP relaxed five defect structures with PBEsol, and then, with r²SCAN+rVV10, the best at each charge that the defect held. A relaxation stops, often at its first step in the second functional, once it is predicted to gain under 4 meV more in the first or 8 meV in the second, and that gain is counted. One that runs out of steps may have up to 50 meV left. The size correction (after Kumagai and Oba) uses a static permittivity of 9.0.", "The remaining notes are on the crystal's structure and ground state.", "The gap of a halide in r²SCAN+rVV10 is typically 25 to 35% too narrow, by our tests.", "With spin–orbit coupling a gap in r²SCAN+rVV10 is usually too narrow, so it needn't be nearer the real one than the gap without."], "values": {"host_band_gap_eV": 2.26, "stable_charges": [1, 0, -1], "transition_levels": [{"charges": "+1/0", "above_valence_band_eV": 1.16, "below_conduction_band_eV": 1.1}, {"charges": "0/-1", "above_valence_band_eV": 1.8, "below_conduction_band_eV": 0.46}]}, "structure": {"cell": {"a": 11.683}, "sites": [["Cs", "8c", 0.25, 0.25, 0.25], ["Te", "4a", 0, 0, 0], ["I", "24e", 0.252, 0, 0]], "relaxed_in": "r²SCAN+rVV10", "starting_structure": "a calculated one from the Materials Project"}, "ground_state": {"method": "r²SCAN+rVV10", "program": "our DFT code", "energy_above_hull_meV_per_atom": 0, "magnetic_order": "none"}, "notes_on_the_results": {"notes": ["VASP then ran DD-RSH-CAM on three of the defect's structures and on the perfect cell, with the atoms held. Those are the states that were stable in r²SCAN or might become so, and the hybrid hasn't tested any other charge. The valence-band top is the perfect cell's highest level, moved by r²SCAN's step from its k-point to the true top, and the gap of 2.3 eV is DD-RSH-CAM's by our DFT code. These values leave out spin–orbit coupling, which narrows the ground state's gap by 0.23 eV. DD-RSH-CAM's share of exact exchange falls from 100% at short range to 19% at long range, which is the inverse of the crystal's electronic permittivity, and is half way between at 0.4 Å.", "As the Fermi level rises through the gap, the defect's charge goes from +1 to 0, then −1. (+1/0) lies 1.16 eV above the valence-band top and 1.10 eV below the conduction-band bottom. (0/−1) lies 1.80 eV above the valence-band top and 0.46 eV below the conduction-band bottom.", "Counting from the valence-band top, the study from r²SCAN+rVV10's energies, in HSE06's gap of 1.8 eV, has (+1/0) at 0.86 eV; (0/−1) at 1.55 eV. That puts (+1/0) 0.92 eV and (0/−1) 0.23 eV below HSE06's conduction-band bottom.", "At a charge of +1, its nearest Te (at first 2.94 Å away) moves about 0.15 Å outwards. At a charge of 0, with one unpaired electron and 95% of the atoms' spin on one Te and one I, its nearest Te (at first 2.94 Å away) moves about 0.25 Å inwards. At a charge of −1, its nearest Te (at first 2.94 Å away) moves about 0.45 Å inwards."]}, "run_times": {"this_property": ["Our DFT code, r²SCAN DFPT permittivity and Born charges with their ground state (9 atoms, 4×4×4 k-mesh, further k-points of its own for the field's response): 16 s on 16 vCPUs (Intel Xeon).", "Our DFT code, RPA@r²SCAN dielectric matrix at one q-point with its ground state (9 atoms, 1 k-point, 1,663 empty bands, 150 eV screening cutoff): 36 s on 16 vCPUs (Intel Xeon).", "Our DFT code, DD-RSH-CAM single point (9 atoms, 4×4×4 k-mesh): 68 s on 16 vCPUs (Intel Xeon).", "Our DFT code, DD-RSH-CAM's screened stand-in single point with band energies (9 atoms, 4×4×4 k-mesh, bands at 1 k-point): 86 s on 16 vCPUs (Intel Xeon).", "Our DFT code, r²SCAN single point, 2 runs (9 atoms): 7 s (3×3×3 k-mesh) and 9 s (5×5×5 k-mesh) on 4 vCPUs (Intel Xeon).", "Our DFT code, r²SCAN single point with band energies, 3 runs (9 atoms, 3×3×3 k-mesh): from 9 s (bands at 15 k-points) to 11 s (bands at 22 k-points) on 4 vCPUs (Intel Xeon), summing to 30 s.", "Our DFT code, HSE06 single point (9 atoms, 4×4×4 k-mesh): 51 s on 16 vCPUs (Intel Xeon).", "Our DFT code, r²SCAN single point with band energies (9 atoms, 4×4×4 k-mesh, bands at 4 k-points): 11 s on 4 vCPUs (Intel Xeon).", "Our DFT code, r²SCAN DFPT Γ-point phonons, permittivity and Born charges with their ground state (9 atoms, 4×4×4 k-mesh, further k-points of its own for the field's response): 54 s on 16 vCPUs (Intel Xeon).", "pydefect, finite-size charge corrections, 6 runs: 2 to 3 s each on 4 vCPUs (AMD EPYC), summing to 13 s.", "Its runs, timed or not, include those on the perfect crystal, and the semilocal search for the defect's structures."]}}